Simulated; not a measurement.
{"formula": "Cs3Pu2Br9", "space_group": "P-3m1", "property": "electric field gradients and quadrupole couplings", "method": {"name": "r²SCAN+U (U = 1 eV on Pu)", "program": "dft", "known_error": "In our tests on 74 crystals, none a known magnet or with a U, 83 quadrupole couplings lay typically 10% from the measured ones, but small ones can be far off, and in four salts with nearly degenerate d orbitals Fe's Mössbauer splittings were mostly 1.6 to 3 times too large."}, "notes": ["The gradients are for atoms at rest. Vzz is the tensor's principal value of largest size. A coupling is the size of eQVzz/h, for the isotope's tabulated quadrupole moment Q (Stone, IAEA, INDC(NDS)-0833, 2021). A site's number counts its element's sites in the structure's order.", "Spin–orbit coupling is left out, which can move the gradients at and beside Pu. In our tests it moved some heavy elements' by next to nothing, and Bi's in Bi₂Se₃ by over half.", "The remaining notes are on the crystal's structure and ground state.", "With spin–orbit coupling a gap in r²SCAN+U is usually too narrow, so it needn't be nearer the real one than the gap without.", "r²SCAN+U can choose the wrong magnetic order, or give one to a crystal that really has none."], "caution": "The crystal's structure or ground state is in some doubt; see the notes after the results.", "structure": {"cell": {"a": 8.027, "c": 10.081}, "sites": [["Cs", "1a", 0, 0, 0], ["Cs", "2d", "1/3", "2/3", 0.3583], ["Pu", "2d", "1/3", "2/3", 0.8165], ["Br", "3e", 0.5, 0, 0], ["Br", "6i", 0.1643, 0.8357, 0.6693]], "relaxed_in": "r²SCAN+U (U = 1 eV on Pu)", "starting_structure": "a calculated one, made by putting other elements into a structure from the Materials Project or the Crystallography Open Database and relaxing it with the learned potential PET-OMat"}, "values": {"sites": {"Cs1": {"Vzz_1e21_V_per_m2": -2.29, "asymmetry": 0.12, "isotope": "133Cs", "quadrupole_coupling_size_MHz": 0.19, "highest_NQR_line_MHz": 0.041}, "Cs2": {"Vzz_1e21_V_per_m2": 1.86, "asymmetry": 0.02, "isotope": "133Cs", "quadrupole_coupling_size_MHz": 0.155, "highest_NQR_line_MHz": 0.033}, "Pu": {"Vzz_1e21_V_per_m2": null}, "Br1": {"Vzz_1e21_V_per_m2": 13.1, "asymmetry": 0.11, "Vzz_axis": "towards a neighbouring Pu", "isotope": "79Br", "quadrupole_coupling_size_MHz": 97.4, "highest_NQR_line_MHz": 48.8}, "Br2": {"Vzz_1e21_V_per_m2": 4.19, "asymmetry": 0.13, "Vzz_axis": "towards a neighbouring Pu", "isotope": "79Br", "quadrupole_coupling_size_MHz": 31.3, "highest_NQR_line_MHz": 15.7}}}, "ground_state": {"method": "r²SCAN+U", "program": "dft", "energy_above_hull_meV_per_atom": 24, "magnetic_order": "antiferromagnetic"}, "notes_on_the_results": {"notes": ["In 10²¹ V/m², Vzz comes out as +4.46 (asymmetry 0.77) at Pu. That isn't given as a value, since the f shell may be partly filled, and this calculation can't be relied on for which of its orbitals are filled.", "By Löwdin's projections, Br1's p orbital along the axis of Vzz holds 1.70 electrons, and the two across it 1.83 each on average; Br2's p orbital along the axis of Vzz holds 1.75 electrons, and the two across it 1.80 each on average. These counts move charge from anions to cations, so they compare only between sites with like neighbours, and to about 0.03 electron. In our tests an imbalance of under 0.2 electron followed the gradient poorly.", "The gradients are those of the magnetic state, whose order, uneven filling of the orbitals or slight distortion can give a site a gradient or an asymmetry that the structure's symmetry forbids. Where it makes a site's atoms differ, the largest is given. Vzz runs from +9.8 to +13.1 at Br1 and from +1.25 to +4.19 at Br2. An NQR line leaves out the hyperfine field of that order, which would split it.", "The remaining notes are on the crystal's structure and ground state.", "Another structure of this formula, one from Alexandria in space group R-3c, lies 13 meV per atom below the crystal.", "The ground state's moments on plutonium are the spins alone, without the orbital moments that spin–orbit coupling brings. The real moments on plutonium, and their order, may be quite different, or they may vanish.", "An order of the f orbitals strains the crystal by up to 0.3% and shifts atoms by up to 0.05 Å, which is averaged out in the structure that is given.", "The electrons with a U may settle in several states, and this is the lowest that a search found in this cell."]}, "run_times": {"this_property": ["r²SCAN+U single point with electric field gradients (28 atoms, 45 k-points, spin-polarised): 99 s on 16 vCPUs (Intel Xeon).", "r²SCAN+U single point (28 atoms, 45 k-points, spin-polarised): 47 s on 16 vCPUs (AMD EPYC).", "Together these used 39 vCPU-minutes."]}}